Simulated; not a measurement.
{"formula": "RbIrH2Cl8", "space_group": "P-1", "property": "band gap", "method": {"name": "HSE06, without phonons or spin–orbit coupling", "program": "dft", "known_error": "In our one test on a magnet of a 4d or 5d metal HSE06's gap was about 2 eV wider than the measured one, and in 44 magnetic insulators of 3d metals it missed by 0.7 eV on average."}, "notes": ["Whether the gap is direct is judged in the zone of the magnetic cell, which is twice as large as the crystal's primitive cell and folds its bands.", "HSE06 with spin–orbit coupling isn't set up here for magnets.", "Spin–orbit coupling, which is left out, may change this gap.", "The remaining notes are on the crystal's structure and ground state.", "The ground state's two gaps alone don't show whether spin–orbit coupling has inverted the bands.", "The magnetic orders were compared without spin–orbit coupling, which is strong on Ir, and can change which is lowest.", "r²SCAN+rVV10 can choose the wrong magnetic order, or give one to a crystal that really has none."], "caution": "The crystal's structure or ground state is in some doubt; see the notes after the results.", "values": {"band_gap_eV": 1.21, "gap_type": "indirect, but nearly direct", "least_direct_gap_eV": 1.23, "band_gap_with_spin_orbit_eV": null}, "structure": {"cell": {"a": 5.92, "b": 6.186, "c": 7.757, "alpha": 83.9, "beta": 77.21, "gamma": 79.31}, "sites": [["Rb", "1a", 0, 0, 0], ["Ir", "1f", 0.5, 0, 0.5], ["H", "2i", 0.3778, 0.4121, 0.1977], ["Cl", "2i", 0.1333, 0.1991, 0.5445], ["Cl", "2i", 0.2062, 0.456, 0.1102], ["Cl", "2i", 0.3522, 0.6954, 0.6544], ["Cl", "2i", 0.4531, 0.8888, 0.2351]], "relaxed_in": "r²SCAN+rVV10", "starting_structure": "a calculated one from the Alexandria database"}, "ground_state": {"method": "r²SCAN+rVV10", "program": "dft", "energy_above_hull_meV_per_atom": 19, "band_gap_eV": 0.23, "band_gap_with_spin_orbit_eV": 0.33, "magnetic_order": "antiferromagnetic"}, "notes_on_the_results": {"notes": ["The remaining notes are on the crystal's structure and ground state.", "By the formula's charges, its Ir has four 5d electrons, and in an octahedron spin–orbit coupling usually leaves such an ion with no moment (J = 0). So the real crystal may well have no moments on Ir, and no order of them. In our tests K₂OsBr₆ and Ba₂YIrO₆ kept their moments even with the coupling, though both are really non-magnetic (Warzanowski et al., doi:10.1103/PhysRevB.108.125120, 2023; and Hammerath et al., arXiv:1707.06027, 2017)."]}, "run_times": {"this_property": ["HSE06 single point with band energies (24 atoms, 18 k-points, bands at 9 k-points, spin-polarised): 39 s on 32 vCPUs (AMD EPYC)."]}}